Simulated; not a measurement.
{"material": "amorphous Si₀.₇P₀.₃O₂.₁₅ on monolayer WSe₂", "family": "amorphous insulators on monolayer channels", "design": {"channel": "WSe2", "host": "Si", "guest": "P", "share": 0.3, "nitrogen": 0}, "what": "one periodic stack of amorphous Si₀.₇P₀.₃O₂.₁₅ and monolayer WSe₂, with two interfaces", "formula": "W12H8O90P12Se24Si28", "method": "A stack is periodic, with one perfect trigonal prismatic sheet of 12 formula units between the two faces of a film of the insulator. The film was melted and quenched alone by the learned potential PET-MAD, with every mass set to 25 u, and four hydrogens on each face, which extra anions balance (two H₂O in an oxide). Restraints kept it within 21 Å, the anions apart, and each hydrogen on an anion near its face. That potential, with D3's dispersion, laid the sheet on the film and set the stack's height. Then r²SCAN+rVV10 relaxed its atoms for up to about eight steps at Γ, and r²SCAN at one other k-point lined up the sheet and the film's middle by the potentials at their atoms. The insulator's edges are medians over 6 cells of the glass alone, which PET-MAD quenched and r²SCAN relaxed. They are from PBE0 with 1/ε∞ of exact exchange, in one snapshot of PET-MAD's zero-point and 300 K vibrations. The sheet is cut from the 2H crystal, as r²SCAN+rVV10 relaxes that. Its edges are the free sheet's in HSE06, each moved as spin–orbit coupling moves r²SCAN's. The code is our DFT code, but for the crystal, the spin–orbit shifts and the glass's ε∞, which are VASP's. VASP is version 6.6.1, in our patched build r9 for the channel, and its unpatched build for the permittivity. Stacks and cells of the glass are tested by their structures, with limits of our own, and those that fail are left out of the means. A stack fails if its film flew apart in the melt, if its film is polarised, if it holds a molecule of N₂, or if it partly crystallised. A cell of the glass fails for either of the last two reasons, and also counts as partly crystallised if neighbouring cations' bond-order vectors q₆ overlap by over 0.5 on average. One with a bond between two anions is also run in r²SCAN on 2×2×2 k-points, and fails unless it has a gap of at least 0.5 eV there. Any that fail several tests are counted under only one. The method's own check against measurements was made without these tests. A film counts as polarised if its ions' formal charges, such as −2 for O, add up to a dipole of over 15 e Å, or if its potential varies by over 1 eV with depth. That potential is r²SCAN's at the atoms, less the bulk glass's, averaged over each of six layers 3 Å deep, and without the part that the two surfaces share in the median of this design's films. In 1 of the 6 cells of the glass that count, the conduction edge passes over a different number of empty levels in the snapshot than at rest, so its shift with the vibrations is partly a change of level.", "check_against_measurements": {"summary": "This method failed its check, against 20 barriers for holes by photoemission on MoS₂ and WS₂ of one or more layers. A change of insulator was 1.31 eV off (root mean square), where 0.5 was allowed and predicting no change gives 1.28. The values were 1.0 eV off, and the worst, one each of TiO₂ and ZnO, 2.5 eV. Three changes of channel on silica were 0.95 eV off, against 0.57. Six conduction edges by internal photoemission were from 0.4 eV too low to 1.4 eV too high. These figures are from before hydrogen was tethered to the anions in the melt. The channel's gap, which the barrier for electrons subtracts, is unchecked, as are the density, the permittivity and the bonds.", "properties": {}}, "caveats": ["A stack has a gap if r²SCAN gives it over 0.3 eV at its one k-point. The others are averaged in, and the mean is unsound if they are the majority.", "By our own rule, a cell is partly crystallised if its cations' strongest Bragg peak is over half a perfect crystal's. Glassy ones have 0.15 to 0.4 of it, and some lie between.", "The hybrid's gaps of these glasses can miss those of real films by about 2 eV either way. Silica's is 9.9 eV against a measured 8.9 (Afanas'ev and Stesmans, 2000).", "The quick quench leaves defects in some films, such as molecules of water, or silicon with under four anions."], "caution": "Some of these results are doubtful; see the notes after them.", "against_photoemission": "This very pair wasn't compared. In the check's SiO₂ on multilayer WSe₂, the insulator's conduction edge over the channel's valence edge is 0.41 eV below one group's measured value. This design may miss by another amount.", "this_stack": {"electron_barrier_ev": 2.857, "hole_barrier_ev": 4.754, "r2scan_gap_at_one_k_point_ev": 2.238}, "mean_of_all_stacks": {"electron_barrier_ev": 2.208, "hole_barrier_ev": 5.401, "percent_with_a_gap": 100.0}, "stacks_in_the_mean": "3 of 16", "partly_crystallised": false, "strongest_bragg_peak_of_the_cations": 0.219, "closest_pair_across_without_hydrogen": {"atoms": "Se–O", "angstrom": 3.02}, "hydrogens_on_no_anion": 0, "oxygens_with_two_or_more_hydrogens": 1, "silicons_with_under_four_anions": 0, "quench_ps": 13.8, "structure_from_learned_potential": {"lattice_angstrom": [[11.424, 0.0, 0.0], [-5.712, 9.894, 0.0], [0.0, 0.0, 28.082]], "sites_fractional": [["W", 0.1766, 0.6839, 0.0571], ["Se", 0.8426, 0.3509, 0.9995], ["Se", 0.8436, 0.351, 0.1167], ["W", 0.3448, 0.0177, 0.0569], ["Se", 0.0093, 0.6829, 0.9979], ["Se", 0.0107, 0.6853, 0.1164], ["W", 0.1767, 0.1863, 0.0561], ["Se", 0.8426, 0.8504, 0.9976], ["Se", 0.8433, 0.8507, 0.1164], ["W", 0.3438, 0.5176, 0.0566], ["Se", 0.0083, 0.1839, 0.9974], ["Se", 0.0102, 0.1839, 0.1161], ["W", 0.5093, 0.8501, 0.0572], ["Se", 0.1762, 0.517, 0.9977], ["Se", 0.1769, 0.5172, 0.1158], ["W", 0.5094, 0.3509, 0.057], ["Se", 0.1776, 0.0179, 0.9985], ["Se", 0.1762, 0.0191, 0.1143], ["W", 0.676, 0.684, 0.0571], ["Se", 0.3441, 0.3516, 0.997], ["Se", 0.3424, 0.3508, 0.1159], ["W", 0.8427, 0.0169, 0.0571], ["Se", 0.511, 0.6848, 0.9973], ["Se", 0.5089, 0.6837, 0.1163], ["W", 0.6756, 0.1834, 0.0577], ["Se", 0.3434, 0.8502, 0.9977], ["Se", 0.3425, 0.8506, 0.1164], ["W", 0.8429, 0.5183, 0.0577], ["Se", 0.511, 0.1845, 0.9978], ["Se", 0.5089, 0.1842, 0.1164], ["W", 0.0084, 0.8497, 0.0567], ["Se", 0.6769, 0.5174, 0.9981], ["Se", 0.6755, 0.5175, 0.1166], ["W", 0.0103, 0.3504, 0.0572], ["Se", 0.676, 0.0173, 0.9983], ["Se", 0.6759, 0.0166, 0.1166], ["O", 0.6484, 0.0276, 0.7469], ["P", 0.6887, 0.4666, 0.3392], ["Si", 0.6056, 0.9001, 0.5198], ["O", 0.5937, 0.2693, 0.5167], ["O", 0.4539, 0.1607, 0.2387], ["Si", 0.5263, 0.5345, 0.3367], ["O", 0.01, 0.9767, 0.8116], ["O", 0.9435, 0.6313, 0.5699], ["O", 0.4378, 0.5233, 0.2272], ["O", 0.4511, 0.7897, 0.5339], ["Si", 0.1254, 0.8697, 0.2603], ["O", 0.0625, 0.9621, 0.8938], ["O", 0.8209, 0.0354, 0.8441], ["O", 0.6685, 0.8839, 0.4702], ["O", 0.7286, 0.1639, 0.3712], ["O", 0.1027, 0.8465, 0.4644], ["O", 0.9005, 0.95, 0.6089], ["O", 0.342, 0.8983, 0.5894], ["Si", 0.7389, 0.1193, 0.3185], ["O", 0.2343, 0.6389, 0.7049], ["O", 0.1829, 0.6616, 0.5504], ["O", 0.7996, 0.5726, 0.4975], ["Si", 0.0726, 0.9296, 0.3335], ["O", 0.6282, 0.3215, 0.362], ["Si", 0.2279, 0.4112, 0.3682], ["O", 0.8994, 0.0671, 0.4184], ["Si", 0.025, 0.5505, 0.5564], ["O", 0.4439, 0.1686, 0.5871], ["O", 0.215, 0.9515, 0.3086], ["P", 0.4409, 0.2174, 0.535], ["O", 0.1851, 0.9588, 0.2129], ["Si", 0.9401, 0.0725, 0.6469], ["P", 0.9999, 0.3688, 0.3159], ["O", 0.6104, 0.0436, 0.5144], ["O", 0.1482, 0.2841, 0.403], ["O", 0.5967, 0.6048, 0.7484], ["P", 0.5125, 0.6542, 0.7288], ["O", 0.8116, 0.7488, 0.5536], ["O", 0.139, 0.3696, 0.3181], ["O", 0.9527, 0.2898, 0.82], ["O", 0.0666, 0.0602, 0.3526], ["Si", 0.3601, 0.0287, 0.6167], ["O", 0.6424, 0.5454, 0.3754], ["O", 0.2304, 0.1694, 0.845], ["O", 0.217, 0.0198, 0.6326], ["O", 0.8912, 0.2205, 0.2976], ["Si", 0.791, 0.9115, 0.435], ["O", 0.3791, 0.2983, 0.5255], ["O", 0.8152, 0.0284, 0.6826], ["P", 0.0795, 0.3604, 0.6027], ["O", 0.9634, 0.4762, 0.506], ["O", 0.6847, 0.4977, 0.5799], ["P", 0.5027, 0.0732, 0.2573], ["O", 0.6813, 0.9588, 0.3162], ["P", 0.7652, 0.8247, 0.5909], ["O", 0.8326, 0.4525, 0.8952], ["O", 0.1932, 0.3799, 0.8648], ["P", 0.1351, 0.023, 0.8445], ["O", 0.2333, 0.7421, 0.791], ["O", 0.8204, 0.2075, 0.9034], ["O", 0.7933, 0.9085, 0.7644], ["O", 0.7784, 0.3648, 0.4394], ["O", 0.1191, 0.0651, 0.4439], ["Si", 0.5812, 0.0886, 0.7822], ["O", 0.3476, 0.6821, 0.6186], ["Si", 0.8747, 0.5033, 0.4676], ["O", 0.3741, 0.4335, 0.3522], ["O", 0.259, 0.5535, 0.3912], ["O", 0.6928, 0.1763, 0.8217], ["Si", 0.8194, 0.1747, 0.8474], ["Si", 0.083, 0.7581, 0.416], ["O", 0.4592, 0.803, 0.3698], ["O", 0.7092, 0.8309, 0.3877], ["O", 0.7713, 0.7864, 0.8484], ["Si", 0.395, 0.0937, 0.7153], ["Si", 0.0575, 0.1224, 0.4041], ["Si", 0.6005, 0.8216, 0.3489], ["O", 0.2383, 0.6731, 0.316], ["O", 0.8276, 0.5305, 0.323], ["O", 0.3866, 0.0754, 0.5052], ["P", 0.7977, 0.6005, 0.5533], ["O", 0.9735, 0.2156, 0.6223], ["Si", 0.2617, 0.6375, 0.7614], ["Si", 0.2915, 0.9024, 0.7942], ["O", 0.2663, 0.2659, 0.6262], ["Si", 0.7129, 0.9422, 0.7249], ["O", 0.9657, 0.4026, 0.362], ["O", 0.8909, 0.8614, 0.4579], ["Si", 0.5438, 0.1232, 0.4898], ["O", 0.168, 0.4328, 0.6481], ["O", 0.5257, 0.1699, 0.75], ["O", 0.9789, 0.6821, 0.8514], ["O", 0.2833, 0.9577, 0.7424], ["O", 0.6734, 0.7368, 0.6272], ["O", 0.5778, 0.4538, 0.3002], ["O", 0.5855, 0.8011, 0.7067], ["O", 0.9673, 0.6073, 0.427], ["Si", 0.1574, 0.6214, 0.2664], ["O", 0.1472, 0.367, 0.5581], ["O", 0.1614, 0.4905, 0.7836], ["Si", 0.291, 0.5807, 0.6629], ["O", 0.0571, 0.9751, 0.5285], ["P", 0.2215, 0.1486, 0.6566], ["O", 0.0726, 0.0897, 0.6762], ["O", 0.989, 0.8653, 0.2833], ["O", 0.6408, 0.1517, 0.2825], ["Si", 0.6817, 0.2533, 0.4018], ["O", 0.9955, 0.4384, 0.598], ["O", 0.7095, 0.9009, 0.5593], ["P", 0.0437, 0.9401, 0.4786], ["Si", 0.0991, 0.4137, 0.8327], ["O", 0.5569, 0.6819, 0.3191], ["P", 0.9553, 0.5541, 0.8709], ["O", 0.2031, 0.9372, 0.8313], ["O", 0.07, 0.5212, 0.8662], ["O", 0.3143, 0.1747, 0.7022], ["O", 0.4484, 0.9732, 0.8105], ["O", 0.4408, 0.052, 0.6665], ["O", 0.4427, 0.927, 0.2534], ["O", 0.4167, 0.6685, 0.7677], ["O", 0.2502, 0.6158, 0.2245], ["O", 0.1022, 0.7206, 0.2508], ["Si", 0.8462, 0.9236, 0.818], ["O", 0.4114, 0.5658, 0.6882], ["Si", 0.3312, 0.7573, 0.5726], ["O", 0.2238, 0.7655, 0.4016], ["O", 0.5597, 0.1368, 0.4328], ["Si", 0.2948, 0.7005, 0.3699], ["O", 0.0303, 0.8212, 0.3757], ["O", 0.0237, 0.4663, 0.2733], ["H", 0.3025, 0.5709, 0.2292], ["H", 0.5223, 0.6034, 0.2345], ["H", 0.4522, 0.4495, 0.2355], ["H", 0.2695, 0.0428, 0.2174], ["H", 0.8233, 0.7744, 0.8729], ["H", 0.8128, 0.2874, 0.9088], ["H", 0.2109, 0.3059, 0.8564], ["H", 0.1217, 0.9983, 0.9214]]}, "structure_after_r2scan": {"lattice_angstrom": [[11.424, 0.0, 0.0], [-5.712, 9.894, 0.0], [0.0, 0.0, 28.082]], "sites_fractional": [["W", 0.175, 0.7316, 0.0587], ["Se", 0.8416, 0.3978, 1.0], ["Se", 0.8424, 0.3981, 0.1184], ["W", 0.3432, 0.0648, 0.0586], ["Se", 0.0081, 0.7304, 0.9991], ["Se", 0.0086, 0.7318, 0.1183], ["W", 0.1752, 0.2335, 0.0582], ["Se", 0.8413, 0.8981, 0.9991], ["Se", 0.8424, 0.898, 0.1184], ["W", 0.3422, 0.565, 0.0586], ["Se", 0.0077, 0.2309, 0.9988], ["Se", 0.009, 0.2318, 0.1182], ["W", 0.5078, 0.8972, 0.0593], ["Se", 0.1751, 0.5648, 0.999], ["Se", 0.1746, 0.5644, 0.1177], ["W", 0.5084, 0.3978, 0.0586], ["Se", 0.1761, 0.0658, 0.9999], ["Se", 0.1753, 0.0669, 0.117], ["W", 0.6753, 0.7317, 0.0589], ["Se", 0.3427, 0.3992, 0.9988], ["Se", 0.3417, 0.3982, 0.118], ["W", 0.8422, 0.0646, 0.0589], ["Se", 0.5089, 0.7319, 0.9993], ["Se", 0.5082, 0.7306, 0.1186], ["W", 0.6749, 0.2311, 0.0591], ["Se", 0.3423, 0.8977, 0.9993], ["Se", 0.3413, 0.8977, 0.1185], ["W", 0.8421, 0.5649, 0.059], ["Se", 0.5095, 0.2316, 0.9991], ["Se", 0.5083, 0.2315, 0.1183], ["W", 0.0077, 0.8973, 0.0586], ["Se", 0.6755, 0.565, 0.9993], ["Se", 0.6749, 0.5645, 0.1183], ["W", 0.0085, 0.3974, 0.0586], ["Se", 0.6742, 0.0634, 0.9999], ["Se", 0.675, 0.0644, 0.1187], ["O", 0.6494, 0.0199, 0.745], ["P", 0.6898, 0.4535, 0.3407], ["Si", 0.6054, 0.8859, 0.5204], ["O", 0.6008, 0.2585, 0.5184], ["O", 0.4598, 0.1436, 0.2349], ["Si", 0.5308, 0.525, 0.3312], ["O", 0.0091, 0.9611, 0.8131], ["O", 0.9405, 0.6182, 0.5696], ["O", 0.4227, 0.4965, 0.2477], ["O", 0.4478, 0.7768, 0.5316], ["Si", 0.133, 0.8629, 0.2595], ["O", 0.0613, 0.9334, 0.896], ["O", 0.8131, 0.0152, 0.8443], ["O", 0.6785, 0.8776, 0.4721], ["O", 0.7292, 0.1564, 0.3703], ["O", 0.1101, 0.8377, 0.4651], ["O", 0.9035, 0.9453, 0.6055], ["O", 0.3431, 0.8898, 0.5872], ["Si", 0.7436, 0.1112, 0.3181], ["O", 0.2291, 0.6234, 0.7033], ["O", 0.1811, 0.6522, 0.5494], ["O", 0.8038, 0.5665, 0.4956], ["Si", 0.083, 0.9227, 0.3332], ["O", 0.6194, 0.3071, 0.3638], ["Si", 0.2377, 0.403, 0.3675], ["O", 0.9083, 0.0601, 0.4191], ["Si", 0.0239, 0.5395, 0.5556], ["O", 0.4455, 0.1596, 0.5877], ["O", 0.2246, 0.9474, 0.3075], ["P", 0.4479, 0.2106, 0.5355], ["O", 0.1893, 0.9489, 0.2115], ["Si", 0.9398, 0.0631, 0.6452], ["P", 0.0056, 0.3598, 0.3188], ["O", 0.6116, 0.0305, 0.5164], ["O", 0.1601, 0.2761, 0.403], ["O", 0.5929, 0.5943, 0.7486], ["P", 0.5104, 0.6452, 0.7284], ["O", 0.8128, 0.7398, 0.5524], ["O", 0.1453, 0.3617, 0.3182], ["O", 0.945, 0.2684, 0.8175], ["O", 0.0743, 0.0512, 0.3532], ["Si", 0.3592, 0.0175, 0.616], ["O", 0.6422, 0.5364, 0.3734], ["O", 0.2217, 0.1509, 0.8507], ["O", 0.215, 0.0079, 0.6308], ["O", 0.8975, 0.2135, 0.2989], ["Si", 0.7993, 0.9047, 0.4358], ["O", 0.3908, 0.2954, 0.5254], ["O", 0.8117, 0.0178, 0.6793], ["P", 0.0806, 0.3508, 0.6009], ["O", 0.962, 0.4644, 0.5055], ["O", 0.6808, 0.4881, 0.5764], ["P", 0.5074, 0.0583, 0.2562], ["O", 0.6911, 0.9517, 0.3171], ["P", 0.7688, 0.8127, 0.5918], ["O", 0.8124, 0.4293, 0.8864], ["O", 0.182, 0.3693, 0.8656], ["P", 0.1306, 0.0039, 0.8477], ["O", 0.2237, 0.7243, 0.7891], ["O", 0.8204, 0.1956, 0.9025], ["O", 0.804, 0.9095, 0.7616], ["O", 0.7787, 0.3582, 0.4382], ["O", 0.1277, 0.0565, 0.4445], ["Si", 0.5765, 0.0724, 0.7815], ["O", 0.3475, 0.6748, 0.6175], ["Si", 0.8781, 0.4953, 0.4661], ["O", 0.3803, 0.4229, 0.3488], ["O", 0.2705, 0.5452, 0.3911], ["O", 0.6846, 0.1558, 0.8222], ["Si", 0.8136, 0.1564, 0.8471], ["Si", 0.0934, 0.7505, 0.4166], ["O", 0.4686, 0.7959, 0.3704], ["O", 0.7163, 0.8231, 0.3889], ["O", 0.768, 0.7695, 0.8441], ["Si", 0.3898, 0.0784, 0.7151], ["Si", 0.0664, 0.1146, 0.4045], ["Si", 0.6094, 0.8136, 0.3491], ["O", 0.2417, 0.6683, 0.3185], ["O", 0.832, 0.5106, 0.3294], ["O", 0.3913, 0.069, 0.5054], ["P", 0.7974, 0.591, 0.5512], ["O", 0.9747, 0.207, 0.621], ["Si", 0.2542, 0.6205, 0.7602], ["Si", 0.2848, 0.8852, 0.793], ["O", 0.2628, 0.2533, 0.625], ["Si", 0.7148, 0.9349, 0.7236], ["O", 0.975, 0.3865, 0.3667], ["O", 0.8992, 0.854, 0.4585], ["Si", 0.548, 0.1122, 0.4911], ["O", 0.1719, 0.423, 0.6454], ["O", 0.5194, 0.1547, 0.7501], ["O", 0.96, 0.662, 0.8437], ["O", 0.2764, 0.9423, 0.7413], ["O", 0.6921, 0.7263, 0.6311], ["O", 0.5904, 0.4438, 0.2984], ["O", 0.5862, 0.7922, 0.7067], ["O", 0.9761, 0.5999, 0.427], ["Si", 0.1608, 0.6128, 0.2689], ["O", 0.1437, 0.3561, 0.5554], ["O", 0.1565, 0.4725, 0.7819], ["Si", 0.2912, 0.5714, 0.6615], ["O", 0.0656, 0.9652, 0.5292], ["P", 0.219, 0.136, 0.6554], ["O", 0.07, 0.0771, 0.675], ["O", 0.997, 0.8568, 0.284], ["O", 0.6468, 0.1406, 0.281], ["Si", 0.6811, 0.2428, 0.4019], ["O", 0.9964, 0.4289, 0.5975], ["O", 0.6969, 0.8774, 0.5628], ["P", 0.0518, 0.9317, 0.4791], ["Si", 0.0882, 0.3967, 0.8311], ["O", 0.5671, 0.6773, 0.3182], ["P", 0.9355, 0.5338, 0.8635], ["O", 0.2025, 0.9239, 0.8309], ["O", 0.0536, 0.5051, 0.8608], ["O", 0.311, 0.161, 0.7009], ["O", 0.4429, 0.9515, 0.8074], ["O", 0.4363, 0.0367, 0.6662], ["O", 0.4476, 0.912, 0.2565], ["O", 0.4115, 0.6572, 0.7659], ["O", 0.2512, 0.5983, 0.2285], ["O", 0.1091, 0.713, 0.2514], ["Si", 0.8457, 0.9105, 0.8166], ["O", 0.413, 0.5587, 0.6865], ["Si", 0.3303, 0.7474, 0.571], ["O", 0.2355, 0.7573, 0.4048], ["O", 0.5655, 0.1244, 0.4344], ["Si", 0.3044, 0.693, 0.3712], ["O", 0.0453, 0.8153, 0.3756], ["O", 0.0249, 0.4607, 0.2782], ["H", 0.3004, 0.5509, 0.2351], ["H", 0.4972, 0.5599, 0.2282], ["H", 0.4043, 0.409, 0.2364], ["H", 0.2759, 0.0317, 0.2148], ["H", 0.8048, 0.7097, 0.8416], ["H", 0.8059, 0.2715, 0.9079], ["H", 0.2017, 0.2958, 0.86], ["H", 0.1082, 0.9879, 0.9238]]}, "definitions": "The barrier for holes is the channel's valence edge less the insulator's, and that for electrons is the insulator's conduction edge less the channel's. By our own rule, the glass's valence edge passes over one filled level for every 20 anions, which in oxides usually puts it 0.2 to 0.7 eV under the highest, and with nitrogen can put it further. Its conduction edge passes over up to as many empty levels that are spread over fewer than ten atoms.", "notes_on_the_results": {"caveats": ["The barriers rest on the dipoles of the film's faces, which the potential and the assumed amount of hydrogen set, and the standard errors leave that out. The potential feels no long-range field, and nothing keeps a film unpolarised. So a stack's barriers are for the film's middle, between faces whose own can differ by up to 1 eV in the stacks that count. An insulator that is grown on a sheet may meet it quite differently, and its screening of the sheet's gap isn't included."]}, "run_times": ["r²SCAN and HSE06 on the channel in our DFT code, 2 runs (3 to 12 atoms): 24 to 45 s each on 16 vCPUs (AMD EPYC, Intel Xeon).", "melt, quench and vibrations of the glass with PET-MAD, 6 runs (107 atoms): 1,689 to 2,292 s each on 4 vCPUs (AMD EPYC).", "r²SCAN relaxation of the glass in our DFT code, 6 runs (107 atoms): 137 to 376 s each on 16 vCPUs (AMD EPYC).", "levels of the glass in our DFT code, once with HSE06 and twice with dielectric-dependent PBE0, 6 runs (107 atoms): 205 to 397 s each on 16 vCPUs (AMD EPYC, Intel Xeon).", "melt and quench of the film with PET-MAD, 16 runs (138 atoms): 915 to 2,946 s each on 4 vCPUs (AMD EPYC, Intel Xeon).", "relaxation of the sheet on the film with PET-MAD and D3, 16 runs (174 atoms): 350 to 771 s each on 4 vCPUs (AMD EPYC).", "r²SCAN+rVV10 relaxation of the stack in our DFT code, 16 runs (174 atoms): 78 to 376 s each on 16 vCPUs (AMD EPYC, Intel Xeon)."]}